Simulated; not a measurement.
{"formula": "RbEuCl3", "space_group": "Pnma", "property": "Bader charges", "method": {"name": "r²SCAN+rVV10, with Bader's analysis of the density", "program": "our DFT code", "known_error": "In our tests on over 100 crystals, our DFT code's and VASP's mean charges of an element differed by 0.01 e in the median, and by about 0.3 e at most, in perchlorates, where our DFT code's match a calculation with all the electrons."}, "notes": ["A Bader charge is not an oxidation state: in a salt it's usually smaller, and in an alloy it also counts how the atoms share the space.", "Our own script averages the atoms' charges, and gives any maximum of the density on a bond between two like atoms of a non-metal or metalloid to those atoms.", "The remaining notes are on the crystal's structure and ground state.", "r²SCAN can make the volume of a compound of divalent Eu 5% too small.", "r²SCAN puts europium's filled 4f states too high, so the real gap may be much wider than r²SCAN's.", "r²SCAN+rVV10 can choose the wrong magnetic order, or give one to a crystal that really has none."], "caution": "The crystal's structure or ground state is in some doubt; see the notes after the results.", "structure": {"cell": {"a": 7.925, "b": 10.825, "c": 7.475}, "sites": [["Rb", "4c", 0.0723, 0.25, 0.4754], ["Eu", "4a", 0, 0, 0], ["Cl", "4c", 0.468, 0.25, 0.6052], ["Cl", "8d", 0.1986, 0.5537, 0.6926]], "relaxed_in": "r²SCAN+rVV10", "starting_structure": "a calculated one from the Open Quantum Materials Database"}, "values": {"mean_charges_e": {"Rb": 0.87, "Eu": 1.58, "Cl": -0.82}, "mean_basin_volumes_Å3": {"Rb": 28.7, "Eu": 20.2, "Cl": 36.6}}, "ground_state": {"method": "r²SCAN+rVV10", "program": "our DFT code", "energy_above_hull_meV_per_atom": 38, "magnetic_order": "ferromagnetic", "kind_of_order_is_decided_in_this_method": false}, "notes_on_the_results": {"notes": ["The remaining notes are on the crystal's structure and ground state.", "The magnetic order is undecided, since the lowest states are too close to rank with confidence."]}, "run_times": {"this_property": ["Our DFT code, r²SCAN+rVV10 single point with Bader charges (20 atoms, 64 k-points, spin-polarised): 43 s on 16 vCPUs (AMD EPYC)."]}}